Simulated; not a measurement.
{"formula": "Sr3AsP", "space_group": "P2_1/c", "property": "spin–orbit splittings at the band edges", "method": {"name": "r²SCAN with spin–orbit coupling", "program": "dft", "known_error": "In our tests on 11 semiconductors with no atom heavier than tellurium, r²SCAN's split-off energies were typically 5% under the measured ones (in Carrier and Wei, arXiv:cond-mat/0403409), while its gaps are usually too narrow, and its spin splittings have had only one test against measurement (Sakano et al., arXiv:1205.3005)."}, "notes": ["The bands, and so the gap, were made self-consistent with spin–orbit coupling, with no atom moved.", "The crystal has an inversion, which with time reversal keeps every level twofold, so no band's spins are split."], "caution": "The crystal's structure or ground state is in some doubt; see the notes after the results.", "structure": {"cell": {"a": 8.875, "b": 8.351, "c": 8.576, "beta": 98.25}, "sites": [["Sr", "4e", 0.0609, 0.009, 0.2241], ["Sr", "4e", 0.2775, 0.1129, 0.5882], ["Sr", "4e", 0.3754, 0.6969, 0.4965], ["As", "4e", 0.4166, 0.0727, 0.2639], ["P", "4e", 0.0557, 0.7196, 0.0117]], "relaxed_in": "r²SCAN+rVV10", "starting_structure": "a calculated one from the Alexandria database"}, "values": {"r²SCAN_gap_without_the_coupling_eV": 0.96, "r²SCAN_gap_with_the_coupling_eV": 0.95, "valence_top_at": "Γ", "conduction_bottom_at": "Γ", "valence_spin_splitting_meV": 0, "valence_spin_splitting_coefficient_α_eV_Å": 0, "conduction_spin_splitting_meV": 0, "conduction_spin_splitting_coefficient_α_eV_Å": 0}, "ground_state": {"method": "r²SCAN+rVV10", "program": "dft", "energy_above_hull_meV_per_atom": 30, "magnetic_order": "none"}, "notes_on_the_results": {"notes": ["Without the coupling, neither edge is a threefold level that lies clear of the other bands, so no split-off energy is given.", "The remaining notes are on the crystal's structure and ground state.", "At its size, the gap in r²SCAN+rVV10 is typically 20 to 40% too narrow, by our tests, and can be under half the real one."]}, "run_times": {"this_property": ["r²SCAN single point (20 atoms, 3×3×3 k-mesh): 18 s on 4 vCPUs (AMD EPYC).", "r²SCAN single point (20 atoms, 72 k-points): 12 s on 16 vCPUs (AMD EPYC).", "r²SCAN single point with band energies, 2 runs (20 atoms, 36 k-points): 10 s (bands at 5 k-points) and 28 s (bands at 96 k-points) on 16 vCPUs (AMD EPYC).", "r²SCAN+SOC single point with band energies (20 atoms, 24 k-points, with a search for the band edges over many further k-points): 34 s on 16 vCPUs (AMD EPYC).", "Together these used 24 vCPU-minutes."]}}